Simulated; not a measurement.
{"formula": "CaAu4InGa2", "space_group": "R-3m", "property": "plasma frequency and Fermi velocity", "method": {"name": "r²SCAN", "program": "The DFT code and BoltzTraP2 26.3.1", "known_error": "In our tests on 28 metals, its plasma frequencies missed the measured ones by 13% in the median and were mostly too high, most of all in the magnets Fe and FeSn, at 1.7 and 2.6 times the measured."}, "notes": ["BoltzTraP2 interpolated the bands from 438 irreducible k-points. The sums over the Fermi surface are at 300 K, without spin–orbit coupling. The plasma frequency is Drude's, unscreened. All electrons are taken to have one mean free path λ, which isn't calculated. Correlations that make electrons heavier are left out."], "values": {"plasma_frequency_eV": 5.89, "rms_fermi_velocity_1e5_m_per_s": 8.81, "resistivity_times_mean_free_path_1e-16_ohm_m2": 13.3, "lowest_plasma_frequency_eV": 3.71, "highest_plasma_frequency_eV": 6.72, "resistivity_times_mean_free_path_along_best_axis_1e-16_ohm_m2": 10.8, "resistivity_times_mean_free_path_along_worst_axis_1e-16_ohm_m2": 25.2}, "structure": {"cell": {"a": 4.357, "c": 29.954}, "sites": [["Ca", "3a", 0, 0, 0], ["Au", "6c", 0, 0, 0.1192], ["Au", "6c", 0, 0, 0.3961], ["In", "3b", 0, 0, 0.5], ["Ga", "6c", 0, 0, 0.2554]], "relaxed_in": "r²SCAN", "starting_structure": "a calculated one from the Alexandria database"}, "ground_state": {"method": "r²SCAN", "program": "dft", "energy_above_hull_meV_per_atom": 94, "magnetic_order": "none"}, "notes_on_the_results": {"notes": ["The plasma frequency is 6.72 eV in the ab plane and 3.71 along c, with a root mean square of 5.89. On their own k-mesh, these sums have 0.35 states per eV and atom at the Fermi level.", "The resistivity times λ is 10.8 × 10⁻¹⁶ Ω m² in the ab plane and 25.2 along c, with a harmonic mean of 13.3."]}, "run_times": {"this_property": ["r²SCAN single point with band energies (8 atoms, 338 k-points, bands at 66 k-points): 15 s on 4 vCPUs (AMD EPYC).", "r²SCAN single point with band energies, 4 runs (8 atoms, 338 k-points): from 6 s (bands at 144 k-points) to 36 s (bands at 320 k-points) on 16 vCPUs, summing to 88 s.", "BoltzTraP2, band interpolation and Boltzmann transport, 3 runs (8 atoms, 6 bands): from 11 s (144 irreducible k-points) to 12 s (66 irreducible k-points) on 4 vCPUs (AMD EPYC), summing to 34 s.", "Together these used 27 vCPU-minutes."]}}